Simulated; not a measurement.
{"series": "Core levels of the products of the adsorption of the compounds MCl3 on bare Ge(100), with buckled dimers (p(2×2))", "what_changes": "the central atom M", "about": "These values are gathered from the members' own records, and the series may have further members that aren't given here. A pair of members is compared in the methods that have both. The methods disagree on it if two put it in opposite orders, each by more than any stated margin, and it's otherwise too close to tell if one is within that margin. Signs are counted likewise. A percentage is null where the mean size is within the margin. Agreement between methods doesn't show that they're right.", "quantities": [{"quantity": "shift of the named atom's line from the free molecule's, in eV", "methods_and_checks": ["Plane-wave PAW DFT in VASP 6.6.1, as the difference of total energies with and without a core hole, corrected on a surface for the hole's periodic images. Each functional takes the same structure, which r²SCAN+rVV10 in our DFT code relaxed, mostly from a learned potential's proposal. Each element's binding energies are tied to one measured line, so the functionals' agreement on their size shows little, and it's their changes between members that test them. The runs have a frozen core, and on our test molecules r²SCAN's 2p shifts of Al, Si, P and S were on average 6 to 7% larger than all-electron PySCF's, by up to 0.6 eV, and some metals' were off by as large a share or more. A small shift whose initial- and final-state parts nearly cancel can be off by a larger one. A member with unlike atoms of an element gives the sort that its note names. Unless the quantity names an element, that atom can be of another element from one member to the next, as the one that binds comes first. Outside metals each face has its own zero, its vacuum level, so a change of binding energy between faces includes that of their potentials, and spectra wouldn't show it as it stands. Members can differ in their site and coverage, and their own records have the known errors."], "members": [{"member": "BCl3", "note": "1s of B in BCl2, bonded to 2 Cl, and to Ge of the surface; counted from free BCl3's B bonded to 3 Cl; its own record has a doubt; its sort is unchecked against measurements. Its energy was slow to settle, probably as electrons drifted into a level that the hole pulls down, so every functional's value may include some or all of that transfer.", "r²SCAN": -4.07, "HSE06": -4.0, "PBEsol": -3.94}, {"member": "PCl3", "note": "2p3/2 of P in Cl2P, bonded to 2 Cl, and to Ge of the surface; counted from free PCl3's P bonded to 3 Cl; its own record has a doubt; its sort is unchecked against measurements. Its energy was slow to settle, probably as electrons drifted into a level that the hole pulls down, so every functional's value may include some or all of that transfer.", "r²SCAN": -3.77, "HSE06": -3.81, "PBEsol": -3.75}], "agreement": {"margin": 0.1, "all methods": {"on_each_member's_sign": {"agree": 2, "disagree": 0}, "on_each_pair's_order": {"agree": 1, "disagree": 0}}, "HSE06 against r²SCAN": {"on_each_member's_sign": {"agree": 2, "disagree": 0}, "on_each_pair's_order": {"agree": 1, "disagree": 0}, "mean_difference": 0.015, "mean_absolute_difference_as_percent_of_the_mean_size": 1.4, "mean_absolute_difference_in_changes_between_members_as_percent_of_their_mean_size": 36.7}, "PBEsol against r²SCAN": {"on_each_member's_sign": {"agree": 2, "disagree": 0}, "on_each_pair's_order": {"agree": 1, "disagree": 0}, "mean_difference": 0.075, "mean_absolute_difference_as_percent_of_the_mean_size": 1.9, "mean_absolute_difference_in_changes_between_members_as_percent_of_their_mean_size": 36.7}}}, {"quantity": "Cl 2p3/2 binding energy from the clean face's vacuum level, in eV", "methods_and_checks": ["Plane-wave PAW DFT in VASP 6.6.1, as the difference of total energies with and without a core hole, corrected on a surface for the hole's periodic images. Each functional takes the same structure, which r²SCAN+rVV10 in our DFT code relaxed, mostly from a learned potential's proposal. Each element's binding energies are tied to one measured line, so the functionals' agreement on their size shows little, and it's their changes between members that test them. The runs have a frozen core, and on our test molecules r²SCAN's 2p shifts of Al, Si, P and S were on average 6 to 7% larger than all-electron PySCF's, by up to 0.6 eV, and some metals' were off by as large a share or more. A small shift whose initial- and final-state parts nearly cancel can be off by a larger one. A member with unlike atoms of an element gives the sort that its note names. Unless the quantity names an element, that atom can be of another element from one member to the next, as the one that binds comes first. Outside metals each face has its own zero, its vacuum level, so a change of binding energy between faces includes that of their potentials, and spectra wouldn't show it as it stands. Members can differ in their site and coverage, and their own records have the known errors."], "members": [{"member": "BCl3", "note": "2p3/2 of Cl, bonded to Ge of the surface; its sort is unchecked against measurements", "r²SCAN": 203.08, "HSE06": 203.03, "PBEsol": 203.06}, {"member": "PCl3", "note": "2p3/2 of Cl, bonded to Ge of the surface; its sort is unchecked against measurements", "r²SCAN": 203.1, "HSE06": 203.05, "PBEsol": 203.08}], "agreement": {"margin": 0.1, "all methods": {"on_each_member's_sign": {"agree": 2, "disagree": 0}, "on_each_pair's_order": {"agree": 0, "disagree": 0, "too_close_to_tell": 1}}, "HSE06 against r²SCAN": {"on_each_member's_sign": {"agree": 2, "disagree": 0}, "on_each_pair's_order": {"agree": 0, "disagree": 0, "too_close_to_tell": 1}, "mean_difference": -0.05, "mean_absolute_difference_as_percent_of_the_mean_size": 0.0, "mean_absolute_difference_in_changes_between_members_as_percent_of_their_mean_size": null}, "PBEsol against r²SCAN": {"on_each_member's_sign": {"agree": 2, "disagree": 0}, "on_each_pair's_order": {"agree": 0, "disagree": 0, "too_close_to_tell": 1}, "mean_difference": -0.02, "mean_absolute_difference_as_percent_of_the_mean_size": 0.0, "mean_absolute_difference_in_changes_between_members_as_percent_of_their_mean_size": null}}}, {"quantity": "shift from the substrate's own line, of a surface atom that the species has changed, in eV", "methods_and_checks": ["Plane-wave PAW DFT in VASP 6.6.1, as the difference of total energies with and without a core hole, corrected on a surface for the hole's periodic images. Each functional takes the same structure, which r²SCAN+rVV10 in our DFT code relaxed, mostly from a learned potential's proposal. Each element's binding energies are tied to one measured line, so the functionals' agreement on their size shows little, and it's their changes between members that test them. The runs have a frozen core, and on our test molecules r²SCAN's 2p shifts of Al, Si, P and S were on average 6 to 7% larger than all-electron PySCF's, by up to 0.6 eV, and some metals' were off by as large a share or more. A small shift whose initial- and final-state parts nearly cancel can be off by a larger one. A member with unlike atoms of an element gives the sort that its note names. Unless the quantity names an element, that atom can be of another element from one member to the next, as the one that binds comes first. Outside metals each face has its own zero, its vacuum level, so a change of binding energy between faces includes that of their potentials, and spectra wouldn't show it as it stands. Members can differ in their site and coverage, and their own records have the known errors."], "members": [{"member": "BCl3", "note": "3d5/2 of surface Ge bonded to 3 Ge, and to B of the species; its sort is unchecked against measurements", "r²SCAN": 0.02, "HSE06": 0.05, "PBEsol": 0.01}, {"member": "PCl3", "note": "3d5/2 of surface Ge bonded to 3 Ge, and to Cl of the species; its sort is unchecked against measurements", "r²SCAN": 0.47, "HSE06": 0.51, "PBEsol": 0.43}], "agreement": {"margin": 0.1, "all methods": {"on_each_member's_sign": {"agree": 1, "disagree": 0, "too_close_to_tell": 1}, "on_each_pair's_order": {"agree": 1, "disagree": 0}}, "HSE06 against r²SCAN": {"on_each_member's_sign": {"agree": 1, "disagree": 0, "too_close_to_tell": 1}, "on_each_pair's_order": {"agree": 1, "disagree": 0}, "mean_difference": 0.035, "mean_absolute_difference_as_percent_of_the_mean_size": 14.3, "mean_absolute_difference_in_changes_between_members_as_percent_of_their_mean_size": 2.2}, "PBEsol against r²SCAN": {"on_each_member's_sign": {"agree": 1, "disagree": 0, "too_close_to_tell": 1}, "on_each_pair's_order": {"agree": 1, "disagree": 0}, "mean_difference": -0.025, "mean_absolute_difference_as_percent_of_the_mean_size": 10.2, "mean_absolute_difference_in_changes_between_members_as_percent_of_their_mean_size": 6.7}}}]}